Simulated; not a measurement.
{"material": "amorphous SiO₂/largely crystalline HfO₂ with an oxide layer of 50% Nb and 50% Zr", "family": "dipole layers between amorphous silica and largely crystalline hafnia", "design": {"dopant": "Nb", "codopant": "Zr", "share": 50}, "added_cations_1e14_per_cm2": {"Nb": 3.63, "Zr": 3.63}, "method": "Learned potentials made this structure. NEP89 quenched the two films, and PET-MAD relaxed them, and then, with every mass set to 25 u, melted the middle of the stack at 5000 K, held it at 3200 K for 4.5 ps, cooled it to 1400 K in 9 ps and then to 100 K, and relaxed it. r²SCAN at 500 eV (PAW, Γ point, dipole correction) then relaxed it for up to 12 steps, towards 0.12 eV/Å. Atoms tagged 0 stayed where the potentials put them, and those tagged 2 moved as one body. The undoped stacks' and crystalline oxides' values were calculated beforehand in the DFT code, with the same PAW files. A threshold shift is the vacuum step of a blank, which is the same stack with a layer of HfO₂, less this stack's.", "check_against_measurements": "This method missed its check: for six elements, differences between mean shifts were 0.32 V off, where 0.25 was allowed and predicting no change gives 0.44. That supports a large change's direction, and not its size. The other quantities are unchecked. No measured shift was compared for Nb. No measured shift was compared for Zr.", "limits": "There is no silicon channel, gate metal or fixed charge, and the layer was put at the interface by hand. The potentials have no explicit long-range electrostatics. PET-MAD's energies favour large dipoles more than r²SCAN's do, so it probably exaggerates differences between layers. The slab's free faces can set its gap. The melt's height is fixed by an assumed volume for each oxide, which the added thickness mostly repeats.", "note": "This is one small glass. Its step scatters from glass to glass by 0.6 to 1.2 V, depending on the layer, so only the mean of many is a prediction. A state's shares are as the DFT code divides it among the atoms, and another division would give other shares.", "zero_of_the_shifts": "The blank only adds HfO₂ to HfO₂, which should shift nothing, yet its vacuum step lies 0.26 ± 0.05 V from that of the stack with no layer, for an unknown cause. So the zero of these shifts is unsure by about that much, and those from the blank were mostly more negative than the measured ones. This layer's mean shift is negative from the blank and positive from the stack with no layer, so the calculation doesn't show which way it moves a threshold.", "threshold_shift_of_all_cells_V": {"mean": -0.132, "standard_error": 0.067, "cells": 126, "mean_from_the_stack_with_no_layer": 0.133}, "r2SCAN": {"vacuum_step_hafnia_less_silica_eV": -2.45, "slab_gap_eV": 3.828, "highest_filled_state_shares": {"O": 0.96, "Si": 0.03, "Hf": 0.0, "Zr": 0.0, "Nb": 0.0}, "lowest_empty_state_shares": {"O": 0.34, "Si": 0.0, "Hf": 0.12, "Zr": 0.14, "Nb": 0.4}, "threshold_shift_V": 1.424, "largest_force_left_eV_per_angstrom": 0.083, "dopants": {"Nb": {"effective_coordination_number": 4.48, "oxygen_bond_angstrom": 1.913, "share_of_its_oxygens_on_Si": 0.17, "share_of_its_oxygens_on_Hf": 0.56}, "Zr": {"effective_coordination_number": 6.09, "oxygen_bond_angstrom": 2.114, "share_of_its_oxygens_on_Si": 0.14, "share_of_its_oxygens_on_Hf": 0.68}}, "Si_O_Si_bridges": 45, "oxygens_on_one_Si": 6, "O_O_bonds": 0}, "structure_from_the_learned_potentials": {"cell_angstrom": [10.5, 10.5, 30.0], "elements": "O Si O Si O O O O O O Si O Si O O O O Si O Si O O O Si O O Si O O O O Si Si Si O O Si O Si O O O O O O O Si Si Si O Si O Si Si O Si O O O O Si O Si Si O O O O O O Si O O Hf O O O O O O O Hf O O Hf O O Hf Hf Hf Hf O O O O O Hf O O O O O Hf O Hf Hf Hf O Hf O Hf Hf O O O Hf O Hf Hf O O O O Hf O O O O O O Hf O O Hf O O Hf O O Hf Hf O O O Zr Zr O Nb O O Nb O O Zr O O O O O Nb O O O O Zr O O Nb O O", "tags": "10001100010110110101101110011001111100011100111000100111100001000000010011211212221112221112221121211221212112211211211221221222211222112112221111111111111111111111111111", "positions_angstrom": [[1.091, 3.22, 10.474], [8.499, 0.38, 6.693], [6.005, 5.307, 8.286], [9.253, 5.872, 7.228], [8.365, 2.333, 12.139], [7.075, 3.536, 10.014], [2.183, 1.842, 8.474], [8.112, 10.235, 8.137], [0.698, 2.908, 6.554], [6.277, 9.094, 9.838], [9.8, 2.844, 7.401], [10.052, 8.759, 10.356], [0.98, 1.912, 9.544], [5.594, 0.103, 7.667], [2.999, 2.974, 12.199], [9.709, 0.029, 12.258], [1.512, 9.627, 8.143], [5.86, 10.126, 11.076], [10.091, 1.973, 8.737], [9.407, 7.268, 10.071], [4.532, 4.116, 10.259], [7.318, 10.379, 5.681], [6.4, 0.896, 10.136], [4.401, 3.734, 11.877], [6.646, 10.005, 12.488], [7.854, 5.862, 6.396], [1.434, 7.113, 6.379], [1.692, 9.498, 12.06], [2.812, 8.32, 10.065], [1.994, 0.681, 6.114], [9.397, 4.352, 7.767], [0.201, 6.118, 12.376], [0.313, 9.891, 11.262], [1.421, 3.319, 12.058], [9.222, 6.117, 13.046], [3.683, 7.737, 12.387], [5.011, 2.874, 6.478], [5.503, 6.865, 6.178], [4.252, 7.87, 6.186], [8.037, 7.037, 10.925], [0.952, 7.349, 13.117], [0.918, 0.57, 10.369], [9.069, 6.907, 8.492], [4.816, 9.271, 5.47], [0.025, 6.29, 10.759], [4.442, 5.013, 12.861], [7.15, 3.275, 11.626], [2.5, 8.381, 8.534], [2.096, 2.129, 6.87], [8.59, 2.023, 6.671], [3.12, 8.94, 11.52], [5.71, 4.23, 5.897], [5.738, 3.947, 9.162], [7.753, 6.294, 12.36], [7.273, 4.764, 12.23], [9.535, 1.507, 12.928], [1.089, 4.795, 12.615], [1.685, 7.072, 7.999], [0.053, 6.23, 6.26], [9.991, 10.393, 6.387], [1.025, 9.971, 6.613], [5.686, 2.754, 12.16], [6.66, 10.376, 8.849], [6.28, 5.552, 6.685], [3.852, 8.416, 7.653], [5.303, 1.534, 5.596], [3.381, 3.003, 6.444], [5.571, 2.79, 8.023], [1.128, 8.597, 5.784], [0.471, 2.275, 12.843], [5.718, 0.02, 6.044], [2.946, 6.941, 5.693], [3.165, 10.383, 18.732], [8.148, 9.23, 19.044], [6.455, 9.18, 22.71], [1.21, 5.51, 20.963], [1.375, 5.349, 16.848], [6.452, 3.933, 22.711], [8.706, 8.028, 17.591], [8.205, 3.607, 24.522], [8.204, 8.859, 24.523], [4.702, 5.048, 23.005], [10.077, 7.227, 15.309], [8.047, 0.038, 20.858], [9.913, 1.181, 20.419], [9.953, 9.182, 22.707], [1.211, 1.165, 24.47], [8.203, 10.296, 22.997], [1.268, 3.665, 18.144], [3.0, 6.48, 20.453], [6.875, 7.029, 16.872], [9.956, 1.207, 22.516], [4.705, 1.165, 24.469], [2.951, 3.934, 22.712], [6.19, 0.757, 15.36], [1.311, 0.287, 20.859], [4.705, 10.295, 22.998], [6.468, 0.062, 18.697], [1.202, 3.605, 24.53], [6.122, 2.644, 18.444], [6.343, 5.328, 18.697], [6.454, 6.458, 22.52], [2.953, 7.711, 24.101], [8.115, 5.164, 20.801], [2.953, 2.458, 24.097], [6.503, 6.565, 20.374], [9.954, 2.461, 24.098], [4.85, 7.689, 20.744], [7.008, 1.354, 17.036], [1.199, 8.858, 24.524], [1.204, 5.046, 23.004], [9.872, 6.218, 20.436], [8.274, 7.686, 20.392], [2.956, 1.211, 22.509], [9.952, 4.908, 18.738], [4.544, 8.984, 19.266], [4.699, 3.605, 24.525], [3.065, 1.212, 20.269], [1.296, 9.207, 18.641], [9.957, 3.93, 22.711], [8.197, 1.168, 24.467], [8.227, 2.415, 19.889], [1.21, 6.418, 24.473], [1.202, 10.298, 22.996], [6.362, 7.988, 18.674], [2.958, 6.461, 22.517], [2.952, 9.186, 22.715], [9.953, 6.457, 22.52], [8.206, 6.417, 24.475], [8.27, 5.614, 16.912], [6.455, 1.42, 20.323], [6.452, 1.208, 22.511], [4.705, 8.855, 24.523], [6.455, 7.709, 24.102], [4.711, 5.202, 20.772], [0.649, 9.916, 14.949], [9.954, 7.713, 24.099], [8.146, 2.924, 16.87], [4.743, 10.473, 20.796], [6.452, 2.46, 24.095], [8.206, 5.047, 23.002], [4.704, 6.415, 24.479], [0.255, 7.394, 19.117], [4.689, 8.96, 14.45], [4.544, 3.946, 19.023], [7.998, 4.06, 18.434], [5.235, 6.469, 15.832], [3.287, 6.106, 16.813], [4.261, 10.106, 11.373], [0.497, 2.605, 16.601], [1.092, 8.104, 14.872], [0.984, 0.197, 17.349], [2.782, 5.207, 18.907], [4.64, 6.739, 13.773], [6.613, 7.09, 13.205], [2.578, 8.343, 19.992], [2.81, 6.907, 15.073], [9.232, 1.305, 14.503], [3.919, 7.42, 18.003], [6.3, 9.64, 14.361], [4.107, 4.46, 16.98], [2.933, 2.629, 18.773], [10.001, 9.97, 19.324], [8.738, 0.335, 17.151], [10.18, 6.577, 17.232], [7.185, 8.532, 15.559], [4.726, 2.505, 20.565], [10.307, 0.905, 16.137], [0.468, 2.592, 19.614], [1.358, 8.056, 16.941]]}, "structure_after_r2SCAN": {"cell_angstrom": [10.5, 10.5, 30.0], "elements": "O Si O Si O O O O O O Si O Si O O O O Si O Si O O O Si O O Si O O O O Si Si Si O O Si O Si O O O O O O O Si Si Si O Si O Si Si O Si O O O O Si O Si Si O O O O O O Si O O Hf O O O O O O O Hf O O Hf O O Hf Hf Hf Hf O O O O O Hf O O O O O Hf O Hf Hf Hf O Hf O Hf Hf O O O Hf O Hf Hf O O O O Hf O O O O O O Hf O O Hf O O Hf O O Hf Hf O O O Zr Zr O Nb O O Nb O O Zr O O O O O Nb O O O O Zr O O Nb O O", "tags": "10001100010110110101101110011001111100011100111000100111100001000000010011211212221112221112221121211221212112211211211221221222211222112112221111111111111111111111111111", "positions_angstrom": [[1.089, 3.172, 10.494], [8.499, 0.38, 6.693], [6.005, 5.307, 8.286], [9.253, 5.872, 7.228], [8.381, 2.311, 12.212], [7.071, 3.544, 10.042], [2.183, 1.842, 8.474], [8.112, 10.235, 8.137], [0.698, 2.908, 6.554], [6.267, 9.068, 9.802], [9.8, 2.844, 7.401], [10.083, 8.706, 10.356], [0.978, 1.883, 9.537], [5.594, 0.103, 7.667], [3.008, 2.916, 12.21], [9.696, -0.021, 12.227], [1.512, 9.627, 8.143], [5.867, 10.074, 11.06], [10.091, 1.973, 8.737], [9.429, 7.23, 10.058], [4.517, 4.061, 10.243], [7.318, 10.379, 5.681], [6.407, 0.87, 10.156], [4.403, 3.667, 11.846], [6.667, 9.879, 12.452], [7.854, 5.862, 6.396], [1.434, 7.113, 6.379], [1.698, 9.472, 12.06], [2.82, 8.295, 10.068], [1.994, 0.681, 6.114], [9.397, 4.352, 7.767], [0.228, 6.053, 12.34], [0.324, 9.855, 11.248], [1.424, 3.239, 12.07], [9.257, 6.155, 13.021], [3.707, 7.741, 12.424], [5.011, 2.874, 6.478], [5.503, 6.865, 6.178], [4.252, 7.87, 6.186], [8.046, 7.001, 10.896], [1.071, 7.24, 13.054], [0.918, 0.534, 10.351], [9.069, 6.907, 8.492], [4.816, 9.271, 5.47], [0.031, 6.218, 10.731], [4.456, 4.972, 12.793], [7.174, 3.256, 11.65], [2.5, 8.381, 8.534], [2.096, 2.129, 6.87], [8.59, 2.023, 6.671], [3.13, 8.919, 11.519], [5.71, 4.23, 5.897], [5.738, 3.947, 9.162], [7.789, 6.281, 12.334], [7.307, 4.746, 12.274], [9.554, 1.433, 12.956], [1.041, 4.698, 12.638], [1.685, 7.072, 7.999], [0.053, 6.23, 6.26], [9.991, 10.393, 6.387], [1.025, 9.971, 6.613], [5.707, 2.731, 12.17], [6.66, 10.376, 8.849], [6.28, 5.552, 6.685], [3.852, 8.416, 7.653], [5.303, 1.534, 5.596], [3.381, 3.003, 6.444], [5.571, 2.79, 8.023], [1.128, 8.597, 5.784], [0.504, 2.173, 12.86], [5.718, 0.02, 6.044], [2.946, 6.941, 5.693], [3.385, 10.047, 18.652], [8.362, 8.898, 18.939], [6.688, 8.821, 22.622], [1.453, 5.148, 20.877], [1.626, 5.037, 16.793], [6.686, 3.574, 22.624], [8.94, 7.68, 17.518], [8.439, 3.248, 24.434], [8.438, 8.5, 24.435], [4.936, 4.689, 22.917], [10.335, 6.878, 15.256], [8.26, -0.312, 20.78], [10.157, 0.837, 20.334], [10.187, 8.822, 22.619], [1.445, 0.806, 24.382], [8.437, 9.937, 22.909], [1.524, 3.334, 18.088], [3.24, 6.14, 20.364], [7.109, 6.716, 16.764], [10.19, 0.848, 22.428], [4.939, 0.806, 24.381], [3.184, 3.576, 22.624], [6.409, 0.446, 15.294], [1.547, -0.114, 20.773], [4.938, 9.936, 22.91], [6.678, -0.269, 18.614], [1.435, 3.246, 24.442], [6.386, 2.317, 18.38], [6.562, 4.984, 18.621], [6.687, 6.099, 22.432], [3.187, 7.352, 24.014], [8.344, 4.804, 20.718], [3.186, 2.099, 24.009], [6.74, 6.219, 20.282], [10.188, 2.102, 24.01], [5.091, 7.338, 20.665], [7.242, 1.021, 16.953], [1.433, 8.499, 24.436], [1.437, 4.687, 22.916], [10.112, 5.851, 20.352], [8.496, 7.321, 20.285], [3.19, 0.852, 22.422], [10.204, 4.541, 18.667], [4.77, 8.653, 19.2], [4.933, 3.246, 24.438], [3.266, 0.886, 20.164], [1.505, 8.89, 18.614], [10.19, 3.571, 22.623], [8.43, 0.809, 24.379], [8.493, 2.05, 19.794], [1.443, 6.059, 24.386], [1.436, 9.938, 22.909], [6.572, 7.654, 18.565], [3.192, 6.102, 22.43], [3.186, 8.827, 22.627], [10.187, 6.098, 22.432], [8.439, 6.058, 24.387], [8.505, 5.282, 16.846], [6.692, 1.074, 20.238], [6.685, 0.849, 22.423], [4.938, 8.496, 24.435], [6.688, 7.35, 24.014], [4.937, 4.847, 20.699], [0.786, 9.679, 14.956], [10.188, 7.354, 24.011], [8.416, 2.571, 16.816], [4.96, 10.129, 20.719], [6.685, 2.101, 24.007], [8.439, 4.688, 22.914], [4.937, 6.056, 24.391], [0.495, 7.041, 19.064], [4.831, 8.763, 14.542], [4.798, 3.592, 18.944], [8.232, 3.734, 18.341], [5.409, 6.201, 15.76], [3.539, 5.755, 16.761], [4.268, 10.083, 11.366], [0.745, 2.316, 16.56], [1.288, 7.861, 14.842], [1.122, -0.065, 17.39], [3.042, 4.853, 18.824], [4.686, 6.657, 13.736], [6.668, 7.116, 13.182], [2.819, 8.008, 19.939], [2.959, 6.645, 15.044], [9.34, 1.126, 14.532], [4.105, 7.065, 17.972], [6.472, 9.335, 14.298], [4.362, 4.115, 16.889], [3.202, 2.283, 18.652], [10.203, 9.599, 19.295], [8.938, -0.024, 17.12], [10.422, 6.245, 17.17], [7.401, 8.232, 15.509], [4.956, 2.151, 20.48], [10.499, 0.623, 16.108], [0.814, 2.229, 19.619], [1.527, 7.804, 16.897]]}, "run_times": ["melt and quench of 2 cells with the learned potential PET-MAD, 64 runs (170 atoms): 2,002 to 7,638 s each on 4 vCPUs (AMD EPYC, Intel Xeon).", "r²SCAN relaxation, 128 runs (170 atoms): 120 to 1,322 s each on 16 vCPUs (AMD EPYC, Intel Xeon).", "HSE06 single point, 4 runs (170 atoms): 693 to 792 s each on 16 vCPUs (AMD EPYC)."]}